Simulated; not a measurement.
{"formula": "MnRhO4", "space_group": "I4_1md", "property": "band gap", "method": {"name": "HSE06, without phonons or spin–orbit coupling", "program": "dft", "known_error": "In our tests on 44 magnetic insulators of 3d metals, HSE06 missed the measured gap, mostly an edge of absorption, by 0.7 eV on average, and was usually too wide."}, "notes": ["The least direct gap is taken within one spin.", "An atomic sphere holds only a third to three quarters of a 4d or 5d ion's spin.", "Coordinates of k are in the reciprocal axes of the conventional cell.", "The remaining notes are on the crystal's structure and ground state.", "r²SCAN+U can choose the wrong magnetic order, or give one to a crystal that really has none."], "caution": "Some of these results are doubtful; see the notes after them.", "structure": {"cell": {"a": 6.297, "c": 5.968}, "sites": [["Mn", "4a", 0, 0, 0], ["Rh", "4a", 0, 0, 0.5006], ["O", "8b", 0, 0.196, 0.2401], ["O", "8b", 0, 0.1943, 0.7579]], "relaxed_in": "r²SCAN+U (U = 1.7 eV on Mn)", "starting_structure": "a calculated one from the Alexandria database"}, "values": {"band_gap_eV": 0.14, "gap_type": "indirect", "valence_top_at": "zone-boundary point k = (1, 0, 0)", "conduction_bottom_at": "Γ", "least_direct_gap_eV": 0.91, "least_direct_gap_at": "Γ", "sizes_of_the_largest_moments_within_atomic_spheres_μB": {"Mn": 2.64, "Rh": 0.49, "O": 0.15}}, "ground_state": {"method": "r²SCAN+U", "program": "dft", "energy_above_hull_meV_per_atom": 22, "band_gap_eV": 0.0, "magnetic_order": "ferrimagnetic"}, "notes_on_the_results": {"notes": ["Both edges belong to the majority spin.", "HSE06 can hold up moments and open a false gap in a compound of a 4d or 5d metal that is really a metal, as many ruthenates and molybdates are.", "The remaining notes are on the crystal's structure and ground state.", "The crystal comes out as a metal with its U, which suits insulators: a U favours moments, and an order of charges or orbitals that would open a gap can be missed.", "The ground state leaves out spin–orbit coupling, which is strong on Rh, and can change or remove the moments, and with them the order and any gap."]}, "run_times": {"this_property": ["HSE06 single point with band energies, 3 runs (12 atoms, 5×5×5 k-mesh, spin-polarised): from 57 s to 68 s (both of those: bands at 9 k-points) on 16 vCPUs (AMD EPYC), summing to 3.1 min.", "PBEsol+U single point, 6 runs (12 atoms, 3×3×3 k-mesh, spin-polarised): 5 to 10 s each on 4 vCPUs, summing to 45 s.", "PBEsol+U search for the lowest filling of the orbitals (12 atoms, 3×3×3 k-mesh, spin-polarised, light settings): 6 s on 4 vCPUs (AMD EPYC).", "Together these used 53 vCPU-minutes."]}}